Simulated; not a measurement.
{"formula": "Cu2ZnGeS4", "space_group": "I-42m", "property": "Seebeck coefficient against doping and temperature", "of": {"carriers": "electrons"}, "method": {"name": "Boltzmann equation at a constant relaxation time, on r²SCAN's bands with spin–orbit coupling", "program": "The DFT code and BoltzTraP2 26.3.1", "known_error": "In our tests on 18 doped crystals with gaps under 1 eV in r²SCAN, it missed 76 measured coefficients by 24 μV/K in the median, and nine in ten by under 100."}, "notes": ["BoltzTraP2 interpolated the bands from 160 k-points that symmetry leaves distinct, and misses further points near the edges by about 2 meV.", "Each mass is that of one parabolic band with as many electrons and the same conductivity or Seebeck coefficient. Those are of the electrons alone, and count the undoped crystal's own among them.", "The values without an axis are for grains of all orientations side by side.", "While one sign of carrier conducts, the coefficient depends on how the relaxation time changes with energy, and not on its length. The second set of values has scattering in proportion to the density of states, which in doped crystals missed measurements by more, nearly always falling short, and sometimes had the wrong sign.", "Doping only moves the Fermi level in the static crystal's bands, which is crude at 10²¹ per cm³. Phonon drag and polarons are left out, and whether the crystal can be so doped or so heated isn't calculated.", "The remaining notes are on the crystal's structure and ground state.", "r²SCAN puts Cu's and Ag's filled d levels too high, so such a compound's gap is typically 0.6 to 1.1 eV too narrow, and can close."], "caution": "Some of these results are doubtful; see the notes after them.", "values": {"net_doping_per_cm3": [1e+18, 1e+19, 1e+20, 1e+21], "seebeck_coefficient_microvolt_per_K": {"300 K": [-280, -119, -76, -27], "600 K": [-418, -242, -137, -57], "900 K": [-413, -339, -192, -86]}, "seebeck_coefficient_with_scattering_by_density_of_states_microvolt_per_K": {"300 K": [-220, -61, 17, 7], "600 K": [-314, -129, 1, 10], "900 K": [-364, -199, -41, 9]}, "seebeck_coefficient_by_axis_microvolt_per_K": {"a": {"300 K": [-280, -120, -79, -33], "600 K": [-422, -246, -143, -65], "900 K": [-423, -348, -202, -95]}, "c": {"300 K": [-280, -118, -69, -2], "600 K": [-410, -232, -121, -21], "900 K": [-387, -317, -165, -44]}}, "conductivity_over_relaxation_time_1e18_per_ohm_m_s": {"300 K": [0.14, 1.2, 7.9, 39], "600 K": [0.11, 1.0, 7.1, 37], "900 K": [0.11, 0.75, 6.1, 35]}, "conductivity_over_relaxation_time_by_axis_1e18_per_ohm_m_s": {"a": {"300 K": [0.14, 1.3, 8.4, 48], "600 K": [0.11, 1.0, 7.7, 46], "900 K": [0.12, 0.82, 6.7, 43]}, "c": {"300 K": [0.13, 1.2, 6.8, 22], "600 K": [0.097, 0.89, 5.9, 21], "900 K": [0.093, 0.63, 4.7, 19]}}, "undoped_seebeck_coefficient_microvolt_per_K": {"600 K": -386, "900 K": -244}, "undoped_seebeck_coefficient_with_scattering_by_density_of_states_microvolt_per_K": {"600 K": -628, "900 K": -411}, "undoped_seebeck_coefficient_by_axis_microvolt_per_K": {"a": {"600 K": -392, "900 K": -256}, "c": {"600 K": -371, "900 K": -213}}, "undoped_conductivity_over_relaxation_time_1e18_per_ohm_m_s": {"600 K": 0.0028, "900 K": 0.066}, "undoped_conductivity_over_relaxation_time_by_axis_1e18_per_ohm_m_s": {"a": {"600 K": 0.0029, "900 K": 0.07}, "c": {"600 K": 0.0025, "900 K": 0.056}}, "undoped_carriers_of_each_sign_per_cm3": {"600 K": 2e+16, "900 K": 6.4e+17}, "fermi_level_above_the_conduction_band_bottom_eV": {"300 K": [-0.01, 0.08, 0.23, 0.48], "600 K": [-0.11, 0.03, 0.2, 0.46], "900 K": [-0.22, -0.06, 0.15, 0.44]}, "conductivity_mass_in_electron_masses": {"300 K": [0.2, 0.23, 0.36, 0.72], "600 K": [0.26, 0.28, 0.4, 0.75], "900 K": [0.36, 0.38, 0.47, 0.81]}, "seebeck_mass_in_electron_masses": {"300 K": [0.19, 0.21, 0.57, 0.9], "600 K": [0.28, 0.32, 0.58, 0.97], "900 K": [0.44, 0.47, 0.64, 1.0]}, "highest_power_factor_over_relaxation_time_1e10_W_per_m_K2_s": {"300 K": 4.9, "600 K": 15, "900 K": 28}, "doping_at_that_power_factor_per_cm3": {"300 K": 2e+20, "600 K": 3e+20, "900 K": 4e+20}, "seebeck_coefficient_at_that_power_factor_microvolt_per_K": {"300 K": -65, "600 K": -101, "900 K": -122}, "with_a_coefficient_of_at_least_100_microvolt_per_K": {"highest_power_factor_over_relaxation_time_1e10_W_per_m_K2_s": {"300 K": 1.8}, "doping_at_that_power_factor_per_cm3": {"300 K": 2e+19}, "seebeck_coefficient_at_that_power_factor_microvolt_per_K": {"300 K": -101}}, "gap_of_these_bands_eV": 0.76}, "structure": {"cell": {"a": 5.28, "c": 10.626}, "sites": [["Cu", "4d", 0, 0.5, 0.25], ["Zn", "2a", 0, 0, 0], ["Ge", "2b", 0, 0, 0.5], ["S", "8i", 0.2422, 0.2422, 0.373]], "relaxed_in": "r²SCAN", "starting_structure": "a calculated one from the Materials Project"}, "ground_state": {"method": "r²SCAN", "program": "dft", "energy_above_hull_meV_per_atom": 0, "magnetic_order": "none"}, "notes_on_the_results": {"notes": ["The undoped crystal's own electrons and holes change the coefficient by 10 μV/K or more up to 10¹⁸ per cm³ at 900 K, and the second set's often at heavier doping and lower temperature too. Those values hang on the gap, and on giving electrons and holes the same relaxation time. r²SCAN usually makes a gap too narrow. HSE06 gives these bands a gap of 1.64 eV.", "The bands have a gap of 0.76 eV, against a gap of 0.78 eV without spin–orbit coupling.", "Within 0.3 eV of their bottom, the conduction bands have minima at Γ (one valley) and at the zone-boundary point k = (0.5, 0.5, 0) (2 valleys, 0.18 eV higher). Here k is in the reciprocal axes of the conventional cell. Valleys with a barrier of under 15 meV between them count as one.", "The undoped values hang on the gap, and the coefficient above all on the assumption that electrons and holes have the same relaxation time. At 600 K they hold only for a perfect crystal, since a real one's defects can outnumber so few carriers. At 300 K the gap is too wide for the sums to give them.", "The highest power factor is sought among the dopings of 10¹⁷ to 10²¹ per cm³ that give the coefficient the carriers' own sign, and leave the Fermi level within 0.5 eV of the gap. At 300 K its coefficient is under 100 μV/K in size, so the carriers' own conduction of heat would leave a poor thermoelectric."]}, "run_times": {"this_property": ["r²SCAN+SOC single point with band energies, 3 runs (8 atoms, 147 k-points): from 17 s (bands at 30 k-points) to 50 s (bands at 108 k-points) on 16 vCPUs, summing to 1.7 min.", "r²SCAN+SOC single point with band energies (8 atoms, 147 k-points, bands at 3 k-points): 83 s on 4 vCPUs (Intel Xeon).", "BoltzTraP2, band interpolation and Boltzmann transport (8 atoms, 10 bands, 160 irreducible k-points): 15 s on 4 vCPUs (AMD EPYC).", "BoltzTraP2, band interpolation and search for valleys (8 atoms, 10 bands, 160 irreducible k-points): 18 s on 4 vCPUs (AMD EPYC).", "Together these used 34 vCPU-minutes."]}}